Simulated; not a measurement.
{"formula": "LaIrPO", "space_group": "P4/nmm", "property": "relaxed structure and formation energy", "method": {"name": "r²SCAN", "program": "our DFT code", "known_error": "On compounds other than oxides and halides in our tests, it missed measured formation enthalpies by 0.06 eV per atom and volumes by 1.6% on average. Its competing phases and elements may have used any of our builds. Put on one zero, their energies agreed within 0.13 meV per atom in nine of ten, but about one magnetic run in fifty ended in another state."}, "notes": ["A learned potential took the relaxation's first steps, and DFT finished it. No distortion of lower symmetry was looked for, except any that an order of spins or orbitals brings, so the crystal may be unstable against one.", "The values with spin–orbit coupling rest on a further run, with no atom moved. All the others leave it out. In our tests on six compounds, our DFT code and VASP differed by 0.01 eV per atom on average in the coupling's effect on the formation energy.", "The hull is built from a list of measured and predicted phases of these elements, in the same method. Most of those were relaxed by a learned potential and then loosely by DFT, which in a few left the potential's cell as it was.", "In our tests the cohesive energies of 22 transition metals missed by 0.4 eV per atom on average, and a compound carries its elements' errors in proportion.", "The states at the Fermi level are averaged over about 0.1 eV.", "The formation energy is relative to double hcp La, fcc Ir, black P (measured enthalpies usually start from red P or else from white P, which lies higher) and O₂ molecules.", "Our list of phases has no other structure of this formula, so none was compared."], "structure": {"origin_choice": 2, "cell": {"a": 3.999, "c": 8.685}, "sites": [["La", "2c", 0.25, 0.25, 0.3554], ["Ir", "2a", 0.75, 0.25, 0], ["P", "2c", 0.25, 0.25, 0.8534], ["O", "2b", 0.75, 0.25, 0.5]], "relaxed_in": "r²SCAN", "before_relaxation": {"source": "a calculated one from the Alexandria database", "space_group": "P4/nmm", "origin_choice": 2, "cell": {"a": 4.029, "c": 8.638}, "sites": [["La", "2c", 0.25, 0.25, 0.3556], ["Ir", "2a", 0.75, 0.25, 0], ["P", "2c", 0.25, 0.25, 0.8514], ["O", "2b", 0.75, 0.25, 0.5]]}}, "values": {"formation_energy_eV_per_atom": -2.183, "energy_above_hull_meV_per_atom": 0, "cohesive_energy_eV_per_atom": 6.5, "band_gap_eV": 0.0, "states_at_fermi_level_per_eV_per_atom": 0.26, "unenhanced_sommerfeld_coefficient_mJ_per_K2_per_mol_of_atoms": 0.61, "density_g_per_cm3": 9.04, "volume_Å3_per_atom": 17.36, "magnetic_order": "none", "formation_energy_with_spin_orbit_eV_per_atom": -2.172, "band_gap_with_spin_orbit_eV": 0.0, "states_at_fermi_level_with_spin_orbit_per_eV_per_atom": 0.28, "dimensions_of_bonding": 3, "is_polar": false, "nearest_neighbours_Å": {"La–O": 2.36, "Ir–P": 2.37}, "neighbours": {"La": "4 O at 2.36 Å and 4 P at 3.36 Å", "Ir": "4 P at 2.37 Å and 4 Ir at 2.83 Å [IrP₄ tetrahedron, angles 107 to 115°]", "P": "4 Ir at 2.37 Å and 4 La at 3.36 Å", "O": "4 La at 2.36 Å"}, "shortest_distances_of_other_pairs_Å": {"La–Ir": 3.68, "La–La": 3.78}, "lowest_mixture_of_other_formulas": [{"formula": "La2O3", "space_group": "P-3m1", "share_of_atoms": 0.417, "formation_energy_eV_per_atom": -3.683, "structure_is_from": "the Materials Project"}, {"formula": "La4Ir8P7", "space_group": "P2_1/m", "share_of_atoms": 0.396, "formation_energy_eV_per_atom": -1.154, "structure_is_by_analogy": true}, {"formula": "IrP2", "space_group": "P2_1/c", "share_of_atoms": 0.125, "formation_energy_eV_per_atom": -0.829, "structure_is_from": "the Materials Project"}, {"formula": "Ir2P", "space_group": "Fm-3m", "share_of_atoms": 0.062, "formation_energy_eV_per_atom": -0.475, "structure_is_from": "the Materials Project"}], "energy_above_that_mixture_meV_per_atom": -59}, "notes_on_the_results": {"notes": ["Through its 4 P and 4 O, La shares faces with 4 La, edges with 4 La and 4 Ir, and corners with 4 La and 8 Ir. Through its 4 P, Ir shares edges with 4 La and 4 Ir, and corners with 8 La and 4 Ir (Ir–P–Ir 115°).", "The relaxed crystal is itself among the listed phases, one from Alexandria.", "No lower state came from starting with parallel spins."]}, "run_times": {"relaxation_and_ground_state": ["The learned potential PET-MAD, first guess at the structure, which DFT may not use (8 atoms): 14 s on 4 vCPUs (AMD EPYC).", "Our DFT code, r²SCAN single point, 5 runs (8 atoms): from 9 s (256 k-points, light settings) to 15 s (576 k-points) on 4 vCPUs (AMD EPYC), summing to 63 s.", "Our DFT code, r²SCAN relaxation (8 atoms, 294 k-points, 6 steps): 19 s on 4 vCPUs (AMD EPYC).", "Our DFT code, r²SCAN relaxation (8 atoms, 576 k-points, 5 steps): 16 s on 16 vCPUs (AMD EPYC).", "Our DFT code, r²SCAN single point with band energies (8 atoms, 294 k-points, bands at 160 k-points): 18 s on 4 vCPUs (AMD EPYC).", "Our DFT code, r²SCAN single point with density of states (8 atoms, 128 k-points, 1,024-point k-mesh for the density of states): 23 s on 4 vCPUs (AMD EPYC).", "Our DFT code, r²SCAN+SOC single point with density of states (8 atoms, 128 k-points, 1,024-point k-mesh for the density of states): 15 s on 16 vCPUs (AMD EPYC).", "Together these used 17 vCPU-minutes."]}}